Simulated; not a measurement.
{"formula": "CeNi9Si2", "space_group": "I4_1/amd", "property": "magnetic ground state among collinear orders", "method": {"name": "r²SCAN", "program": "dft", "known_error": "On compounds of Ce, Yb and the actinides in our tests, it told rightly whether a magnet has a net moment or is an antiferromagnet in 29 of 41, and gave moments to 30 of 43 that have no magnetic order. Its competing phases and elements may have used any of our builds. Put on one zero, their energies agreed within 0.13 meV per atom in nine of ten, but about one magnetic run in fifty ended in another state."}, "notes": ["r²SCAN leaves the 4f electron of trivalent Ce at the Fermi level, which can make an insulator a metal. A partly filled 4f shell has several states in r²SCAN, and a calculation can end in one that is up to 0.1 eV per atom above the lowest."], "structure": {"origin_choice": 2, "cell": {"a": 9.702, "c": 6.128}, "sites": [["Ce", "4a", 0, 0.75, 0.125], ["Ni", "4b", 0, 0.25, 0.375], ["Ni", "32i", 0.1243, 0.0472, 0.1867], ["Si", "8d", 0, 0, 0.5]], "relaxed_in": "r²SCAN", "starting_structure": "a calculated one from the Materials Project"}, "values": {"magnetic_order": "none", "kind_of_order_is_decided_in_this_method": true, "net_moment_μB_per_formula_unit": 0.0}, "ground_state": {"method": "r²SCAN", "program": "dft", "energy_above_hull_meV_per_atom": 0}, "notes_on_the_results": {"notes": ["No lower state came from starting with parallel or opposed spins."]}}